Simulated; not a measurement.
{"formula": "C6H8N2", "space_group": "P2_1/c", "property": "band gap under pressure", "method": {"name": "r²SCAN+rVV10, from cells of slightly less and more volume with the shape and atoms relaxed, at 0 K", "program": "dft", "known_error": "In our tests of r²SCAN on nine mostly stiff crystals without moments, the gap's dE/d ln V was on average 1.0 eV from the measured one and its dE/dP 7 meV per GPa, though a soft crystal's error per GPa can be many times that."}, "notes": ["Its molecules, chains or layers are only weakly bound to one another, so the modulus, and any slope per GPa, is rough.", "The remaining notes are on the crystal's structure and ground state.", "In a crystal of molecules, the gap in r²SCAN+rVV10 was typically 35 to 45% narrower than by G₀W₀ in our tests."], "caution": "The crystal's structure or ground state is in some doubt; see the notes after the results.", "values": {"gap_slope_with_pressure_meV_per_GPa": -149, "gap_slope_with_log_volume_eV": 1.77, "least_direct_gap_slope_with_log_volume_eV": 1.36, "hydrostatic_bulk_modulus_GPa": 11.9}, "structure": {"cell": {"a": 5.441, "b": 4.861, "c": 10.626, "beta": 106.1}, "sites": [["C", "4e", 0.0217, 0.0473, 0.125], ["C", "4e", 0.1771, 0.1869, 0.0612], ["C", "4e", 0.3709, 0.1078, 0.631], ["H", "4e", 0.0433, 0.0863, 0.2284], ["H", "4e", 0.333, 0.594, 0.0845], ["H", "4e", 0.3717, 0.0901, 0.7334], ["H", "4e", 0.4383, 0.6678, 0.8735], ["N", "4e", 0.1533, 0.1368, 0.9345]], "relaxed_in": "r²SCAN+rVV10", "starting_structure": "a measured one from the Crystallography Open Database"}, "ground_state": {"method": "r²SCAN+rVV10", "program": "dft", "energy_above_hull_meV_per_atom": 165, "band_gap_eV": 2.78, "magnetic_order": "none"}, "notes_on_the_results": {"notes": ["With 2% less and more volume (steps of 0.02 in ln V), and the shape and atoms relaxed, the pressure changes by +0.26 and −0.22 GPa, which is a bulk modulus of 11.9 GPa. Each 1% of volume changes a by 0.49%, b by 0.32% and c by 0.20%, and the angles too.", "The r²SCAN+rVV10 gap changes by −36 meV when squeezed and by +35 meV when stretched, so dE/d ln V is 1.77 eV and dE/dP is −149.2 meV per GPa.", "The least direct gap changes by −28 meV when squeezed and by +27 meV when stretched, so its dE/d ln V is 1.36 eV and its dE/dP is −114.2 meV per GPa.", "The remaining notes are on the crystal's structure and ground state.", "Its volume ends 9% smaller than in the measured structure from which it began. The calculation leaves out thermal and zero-point expansion.", "Another structure of this formula, a measured one (COD 2236849) in space group P2_1/c too, made of separate C₆H₈N₂ molecules whose atoms are bonded differently, lies 43 meV per atom below the crystal."]}, "run_times": {"this_property": ["r²SCAN+rVV10 relaxation in a fixed cell, 9 runs (32 atoms, 144 k-points): from 6 s (1 step) to 18 s (8 steps) on 16 vCPUs (AMD EPYC), summing to 1.8 min.", "r²SCAN+rVV10 single point with band energies, 3 runs (32 atoms, bands at 59 k-points): from 5 s (40 k-points) to 5 s (36 k-points) on 16 vCPUs (AMD EPYC), summing to 15 s.", "Together these used 32 vCPU-minutes."]}}